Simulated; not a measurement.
{"series": "Knocking Mo, kicked with one shared ligand, off a monolayer of MoS₂, along the normal, after a modification (2 in the cell, or 1.4 per nm²)", "what_changes": "the modifier, and with it the site", "about": "These values are gathered from the members' own records, and the series may have further members that aren't given here. A pair of members is compared in the methods that have both. The methods disagree on it if two put it in opposite orders, each by more than any stated margin, and it's otherwise too close to tell if one is within that margin. Signs are counted likewise. A percentage is null where the mean size is within the margin. Agreement between methods doesn't show that they're right.", "quantities": [{"quantity": "the least kick that takes it off, in eV", "methods_and_checks": ["Molecular dynamics in r²SCAN in VASP, on few k-points, with each threshold found to within 3%. Where surfaces are compared, each has one site, chosen for its few bonds to the host, and beside a foreign atom if any is. It needn't be the easiest site. A group's atoms all get the same velocity, and the threshold for a recoil of just one of them could be quite different. A sample was searched again in other functionals. Three thresholds in r²SCAN were checked against electron-beam damage. A threshold's largest part is the energy to free an atom, which was checked by 24 elements' cohesive energies, without zero-point or spin–orbit terms. In r²SCAN those are a mean of 0.36 eV (6%) off, and the differences between elements 0.51 eV (25%), of which 94% have the right sign. The three thresholds meet the marks that were set beforehand, and those differences miss theirs, of 20%. Neither check has a surface of this sort, so it's unchecked."], "members": [{"member": "S replaced by Cl: MoCl from atom 18, with 7 bonds to Mo and S", "note": "It probably has to squeeze past another atom.", "r²SCAN": 14.9}, {"member": "S replaced by F: MoF from atom 27, with 7 bonds to Mo and S", "note": "It probably has to squeeze past another atom.", "r²SCAN": 15.3}]}, {"quantity": "the frozen removal energy, in eV", "methods_and_checks": ["In VASP, on few k-points. The energy to take the kicked atoms far away with every atom frozen, theirs and the slab's, as single points on the r²SCAN structure. The slab and the free atoms are each neutral, and each the lowest that a few starting spins led to. The other methods start from r²SCAN's electronic states, and only rVV10 has long-range dispersion. Nothing relaxes, so it's more than a desorption energy. It can't be measured."], "members": [{"member": "S replaced by Cl: MoCl from atom 18, with 7 bonds to Mo and S", "r²SCAN": 10.73, "r²SCAN+rVV10": 11.25, "PBEsol": 12.44, "RPBE": 9.71, "HSE06": 10.62}, {"member": "S replaced by F: MoF from atom 27, with 7 bonds to Mo and S", "r²SCAN": 11.63, "r²SCAN+rVV10": 12.05, "PBEsol": 13.08, "RPBE": 10.63, "HSE06": 11.38}], "agreement": {"margin": 0.1, "all methods": {"on_each_member's_sign": {"agree": 2, "disagree": 0}, "on_each_pair's_order": {"agree": 1, "disagree": 0}}, "r²SCAN+rVV10 against r²SCAN": {"on_each_member's_sign": {"agree": 2, "disagree": 0}, "on_each_pair's_order": {"agree": 1, "disagree": 0}, "mean_difference": 0.47, "mean_absolute_difference_as_percent_of_the_mean_size": 4.2, "mean_absolute_difference_in_changes_between_members_as_percent_of_their_mean_size": 11.1}, "PBEsol against r²SCAN": {"on_each_member's_sign": {"agree": 2, "disagree": 0}, "on_each_pair's_order": {"agree": 1, "disagree": 0}, "mean_difference": 1.58, "mean_absolute_difference_as_percent_of_the_mean_size": 14.1, "mean_absolute_difference_in_changes_between_members_as_percent_of_their_mean_size": 28.9}, "RPBE against r²SCAN": {"on_each_member's_sign": {"agree": 2, "disagree": 0}, "on_each_pair's_order": {"agree": 1, "disagree": 0}, "mean_difference": -1.01, "mean_absolute_difference_as_percent_of_the_mean_size": 9.0, "mean_absolute_difference_in_changes_between_members_as_percent_of_their_mean_size": 2.2}, "HSE06 against r²SCAN": {"on_each_member's_sign": {"agree": 2, "disagree": 0}, "on_each_pair's_order": {"agree": 1, "disagree": 0}, "mean_difference": -0.18, "mean_absolute_difference_as_percent_of_the_mean_size": 1.6, "mean_absolute_difference_in_changes_between_members_as_percent_of_their_mean_size": 15.6}}}]}